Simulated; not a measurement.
{"formula": "CoAl", "space_group": "Pm-3m", "property": "the elastic constants, and the bulk, shear and Young's moduli", "method": {"name": "small strains, starting from the crystal as relaxed in RPBE", "program": "our DFT code", "run_in": "RPBE", "as_run": ["Our DFT code strained the relaxed crystal, in RPBE."], "in_general": "The cell is strained slightly along each independent direction, its atoms are relaxed, and the elastic constants are read from the stresses, in the ground state's own method and magnetic order. The moduli are Hill's means for a dense polycrystal at 0 K. They say how a perfect crystal gives at first, and nothing of when it yields or breaks. Our DFT code, VASP or ABINIT gives the forces and stresses, and our own scripts fit the constants to them. Outside our DFT code they also relax the atoms, and they correct VASP's stress for its cutoff."}, "notes": ["Our DFT code strained the relaxed crystal, in RPBE."], "values": {"bulk_modulus_in_GPa": 170, "shear_modulus_in_GPa": 113, "Young's_modulus_in_GPa": 278}, "structure": {"cell": {"a": 2.874}, "sites": [["Co", "1a", 0, 0, 0], ["Al", "1b", 0.5, 0.5, 0.5]], "relaxed_in": "RPBE", "starting_structure": "a calculated one from the Open Quantum Materials Database"}, "notes_on_the_results": {"notes": ["Elastic constants in GPa (atoms relaxed under strains of about 2%): C₁₁ = 286, C₁₂ = 112, C₄₄ = 136.", "A polycrystal, by Hill's mean: bulk modulus 170 GPa, shear modulus 113 GPa, Young's modulus 278 GPa, Poisson's ratio 0.23."]}, "run_times": {"this_calculation": ["Our DFT code, RPBE relaxation in a fixed cell for the elastic constants, 2 runs (2 atoms, 28×28×28 k-mesh, 1 step): 9 s each on 16 vCPUs (Intel Xeon)."]}}